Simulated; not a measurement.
{"formula": "La3Mg4Al2", "space_group": "C2/m", "property": "electric field gradients and quadrupole couplings", "method": {"name": "r²SCAN", "program": "dft", "known_error": "In our tests on 74 crystals, 83 quadrupole couplings of various elements lay typically 10% from the measured ones, and within 25% four times in five, though small ones can be far off."}, "notes": ["The gradients are for atoms at rest. Vzz is the tensor's principal value of largest size. A coupling is the size of eQVzz/h, for the isotope's tabulated quadrupole moment Q (Stone, IAEA, INDC(NDS)-0833, 2021). A site's number counts its element's sites in the structure's order."], "caution": "Some of these results are doubtful; see the notes after them.", "values": {"sites": {"La1": {"Vzz_1e21_V_per_m2": -9.12, "asymmetry": 0.76, "isotope": "139La", "quadrupole_coupling_size_MHz": 45.4, "highest_NQR_line_MHz": 9.14}, "La2": {"Vzz_1e21_V_per_m2": -4.9, "asymmetry": 0.84, "isotope": "139La", "quadrupole_coupling_size_MHz": 24.4, "highest_NQR_line_MHz": 4.84}, "Mg1": {"Vzz_1e21_V_per_m2": 0.78, "asymmetry": 0.59, "isotope": "25Mg", "quadrupole_coupling_size_MHz": 3.74, "highest_NQR_line_MHz": 1.06}, "Mg2": {"Vzz_1e21_V_per_m2": -0.25, "asymmetry": 0.27, "isotope": "25Mg", "quadrupole_coupling_size_MHz": 1.19, "highest_NQR_line_MHz": 0.351}, "Al": {"Vzz_1e21_V_per_m2": -1.37, "asymmetry": 0.65, "Vzz_axis": "at 63° to its shortest bond (to Mg)", "isotope": "27Al", "quadrupole_coupling_size_MHz": 4.86, "highest_NQR_line_MHz": 1.36}}}, "structure": {"cell": {"a": 11.333, "b": 4.86, "c": 9.925, "beta": 115.12}, "sites": [["La", "2a", 0, 0, 0], ["La", "4i", 0.486, 0, 0.7017], ["Mg", "4i", 0.1426, 0, 0.5545], ["Mg", "4i", 0.2595, 0, 0.8903], ["Al", "4i", 0.2344, 0, 0.3234]], "relaxed_in": "r²SCAN", "starting_structure": "a calculated one from the Alexandria database"}, "ground_state": {"method": "r²SCAN", "program": "dft", "energy_above_hull_meV_per_atom": 102, "magnetic_order": "none"}, "notes_on_the_results": {"notes": ["By Löwdin's projections, Al's p orbital along the axis of Vzz holds 0.98 electrons, and the two across it 1.00 each on average. These counts move charge from anions to cations, so they compare only between sites with like neighbours, and to about 0.03 electron. In our tests an imbalance of under 0.2 electron followed the gradient poorly.", "At La1, La2, Mg1 and Mg2, a coarser mesh of k-points may change the gradient by up to a quarter, or by 0.04 × 10²¹ V/m² where it is small.", "Where the asymmetry is near 1, Vzz's sign and axis say little."]}, "run_times": {"this_property": ["r²SCAN single point with electric field gradients, 2 runs (9 atoms): 13 s (810 k-points) and 31 s (1,701 k-points) on 16 vCPUs.", "r²SCAN single point (9 atoms, 400 k-points): 12 s on 16 vCPUs (AMD EPYC).", "Together these used 15 vCPU-minutes."]}}